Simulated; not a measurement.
{"formula": "CaPd(BO3)2", "space_group": "R-3", "property": "band gap", "method": {"name": "HSE06, without phonons or spin–orbit coupling, but for the values that name the coupling", "program": "dft", "known_error": "We have no test on such crystals, and in our tests on nine compounds of Pd, Pt or Ir without moments, none an oxide, fluoride or chloride, HSE06 missed the measured gap by 0.3 eV on average, either way."}, "notes": ["If this gap lies between the filled and the empty d levels of Pd, excitations within that shell can absorb light far below it.", "HSE06's band edges were sought on its k-mesh, at points where the ground state's bands lie at or near their edges, and where its own levels pointed to a narrower gap. So a place that symmetry doesn't fix is usually taken from those bands, and is only rough.", "Coordinates of k are in the reciprocal axes of the conventional cell."], "values": {"band_gap_eV": 3.43, "gap_type": "indirect", "valence_top_at": "near k = (0.49, −0.17, 0.72)", "conduction_bottom_at": "zone-boundary point k = (0, 0.5, 1)", "least_direct_gap_eV": 3.55, "least_direct_gap_at": "near k = (0.14, 0.38, 1.05)", "band_gap_with_spin_orbit_eV": 3.44}, "structure": {"cell": {"a": 4.777, "c": 16.016}, "sites": [["Ca", "3a", 0, 0, 0], ["Pd", "3b", 0, 0, 0.5], ["B", "6c", 0, 0, 0.2341], ["O", "18f", 0.0274, 0.2999, 0.2393]], "relaxed_in": "r²SCAN", "starting_structure": "a calculated one from the Open Quantum Materials Database"}, "ground_state": {"method": "r²SCAN", "program": "dft", "energy_above_hull_meV_per_atom": 20, "band_gap_eV": 2.14, "magnetic_order": "none"}, "notes_on_the_results": {"notes": ["The gap with spin–orbit coupling is HSE06's, plus the 0.01 eV that the coupling adds to the gap in r²SCAN on this structure."]}, "run_times": {"this_property": ["HSE06 single point with band energies (10 atoms, 98 k-points, bands at 5 k-points): 14 s on 16 vCPUs (AMD EPYC).", "r²SCAN+SOC single point with band energies (10 atoms, 98 k-points, with a search for the band edges over many further k-points): 8 s on 16 vCPUs (AMD EPYC).", "Together these used 5.9 vCPU-minutes.", "Of these, the runs added for a study of the band edges with spin–orbit coupling (methods run: r²SCAN+SOC) used 2.1 vCPU-minutes.", "A calculation may also rest on runs that weren't added for it."]}}